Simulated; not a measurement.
{"formula": "V2InC", "space_group": "R-3m", "property": "relaxed structure and formation energy", "method": {"name": "r²SCAN", "program": "dft", "known_error": "On magnetic metals in our tests, it missed measured formation enthalpies by 0.08 eV per atom and volumes by 2% on average. Its competing phases and elements may have used any of our builds. Put on one zero, their energies agreed within 0.13 meV per atom in nine of ten, but about one magnetic run in fifty ended in another state."}, "notes": ["A learned potential took the relaxation's first steps, and DFT finished it. No distortion of lower symmetry was looked for, except any that an order of spins or orbitals brings, so the crystal may be unstable against one.", "The hull is built from a list of measured and predicted phases of these elements, in the same method. Most of those were relaxed by a learned potential and then loosely by DFT, which in a few left the potential's cell as it was.", "In our tests the cohesive energies of 22 transition metals missed by 0.4 eV per atom on average, and a compound carries its elements' errors in proportion.", "The states at the Fermi level are averaged over about 0.1 eV."], "caution": "Some of these results are doubtful; see the notes after them.", "values": {"formation_energy_eV_per_atom": -0.4, "energy_above_hull_meV_per_atom": 38, "cohesive_energy_eV_per_atom": 5.24, "band_gap_eV": 0.0, "states_at_fermi_level_per_eV_per_atom": 0.55, "unenhanced_sommerfeld_coefficient_mJ_per_K2_per_mol_of_atoms": 1.3, "density_g_per_cm3": 7.08, "volume_Å3_per_atom": 13.41, "magnetic_order": "antiferromagnetic", "kind_of_order_is_decided_in_this_method": true, "net_moment_μB_per_formula_unit": 0.0, "dimensions_of_bonding": 3, "is_polar": false, "nearest_neighbours_Å": {"V–C": 2.03, "V–In": 2.93}, "neighbours": {"V": "3 C at 2.03 Å, 9 V (3 at 2.72 and 6 at 3.02 Å) and 3 In at 2.93 Å", "In": "6 V at 2.93 Å and 6 In at 3.02 Å [cuboctahedron]", "C": "6 V at 2.03 Å [CV₆ octahedron, angles 84 to 96°]"}, "lowest_mixture_of_other_formulas": [{"formula": "V2C", "space_group": "Pnma", "share_of_atoms": 0.375, "formation_energy_eV_per_atom": -0.572, "structure_is_by_analogy": true}, {"formula": "V2In5", "space_group": "P4/mbm", "share_of_atoms": 0.35, "formation_energy_eV_per_atom": -0.106, "structure_is_by_analogy": true}, {"formula": "V6C5", "space_group": "P3_112", "share_of_atoms": 0.275, "formation_energy_eV_per_atom": -0.662, "structure_is_from": "the Materials Project"}], "energy_above_that_mixture_meV_per_atom": 34}, "structure": {"cell": {"a": 3.017, "c": 20.419}, "sites": [["V", "6c", 0, 0, 0.2179], ["In", "3a", 0, 0, 0], ["C", "3b", 0, 0, 0.5]], "relaxed_in": "r²SCAN", "before_relaxation": {"source": "a calculated one from the Alexandria database", "space_group": "R-3m", "cell": {"a": 3.029, "c": 20.522}, "sites": [["V", "6c", 0, 0, 0.2177], ["In", "3a", 0, 0, 0], ["C", "3b", 0, 0, 0.5]]}}, "notes_on_the_results": {"notes": ["Through its 3 C, V shares edges with 3 V, and corners with 9 V (V–C–V 96 to 180°). That count leaves out In.", "The formation energy is relative to bcc V, tetragonal In and graphite.", "The crystal lies 38 meV per atom above another structure of this formula, one from the Materials Project in space group P6_3/mmc. That structure has a formation energy of −0.438 eV per atom and 13.2 Å³ per atom, and is listed with 8 atoms in its primitive cell. On its own mesh of k-points, that structure's gap is zero in r²SCAN.", "The V₂C in the mixture lies 9 meV per atom below a measured form, which is in space group Pbcn (COD 1533881).", "DFT often gives a metal weak moments that the real one lacks, so this one's may not be real.", "In its magnetic order, a distortion strains the crystal by up to 0.5% and shifts atoms by up to 0.01 Å, which is averaged out in the structure that is given."]}, "run_times": {"relaxation_and_ground_state": ["The learned potential PET-OMat, first guess at the structure, which DFT may not use (4 atoms): 7 s on 4 vCPUs (AMD EPYC).", "r²SCAN single point, 8 runs: from 5 s (4 atoms, 200 k-points, spin-polarised) to 19 s (8 atoms, 361 k-points, spin-polarised, light settings) on 4 vCPUs (Intel Xeon), summing to 96 s.", "r²SCAN single point, 5 runs (8 atoms, spin-polarised): from 7 s (392 k-points, light settings) to 22 s (2,662 k-points) on 16 vCPUs (AMD EPYC), summing to 54 s.", "r²SCAN relaxation, 2 runs (4 atoms, 784 k-points): 11 s (5 steps) and 21 s (6 steps) on 4 vCPUs (Intel Xeon).", "r²SCAN relaxation, 3 runs: from 9 s (4 atoms, 4,624 k-points, 4 steps) to 12 s (8 atoms, 360 k-points, spin-polarised, 5 steps) on 16 vCPUs (AMD EPYC), summing to 31 s.", "r²SCAN single point with band energies (8 atoms, 2,662 k-points, bands at 548 k-points, spin-polarised): 32 s on 16 vCPUs (AMD EPYC).", "Together these used 40 vCPU-minutes."]}}